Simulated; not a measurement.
{"formula": "Ti2AuN", "space_group": "Cmcm", "property": "plasma frequency and Fermi velocity", "method": {"name": "r²SCAN", "program": "The DFT code and BoltzTraP2 26.3.1", "known_error": "In our tests on 28 metals, its plasma frequencies missed the measured ones by 13% in the median and were mostly too high, most of all in the magnets Fe and FeSn, at 1.7 and 2.6 times the measured."}, "notes": ["BoltzTraP2 interpolated the bands from 864 irreducible k-points. The sums over the Fermi surface are at 300 K, without spin–orbit coupling. The plasma frequency is Drude's, unscreened. All electrons are taken to have one mean free path λ, which isn't calculated. Correlations that make electrons heavier are left out."], "values": {"plasma_frequency_eV": 2.96, "rms_fermi_velocity_1e5_m_per_s": 3.49, "resistivity_times_mean_free_path_1e-16_ohm_m2": 21.8, "lowest_plasma_frequency_eV": 2.4, "highest_plasma_frequency_eV": 3.57, "resistivity_times_mean_free_path_along_best_axis_1e-16_ohm_m2": 16.4, "resistivity_times_mean_free_path_along_worst_axis_1e-16_ohm_m2": 31.4}, "structure": {"cell": {"a": 2.998, "b": 16.557, "c": 4.278}, "sites": [["Ti", "4c", 0, 0.1143, 0.25], ["Ti", "4c", 0, 0.2851, 0.25], ["Au", "4c", 0, 0.45, 0.25], ["N", "4c", 0, 0.7003, 0.25]], "relaxed_in": "r²SCAN", "starting_structure": "a calculated one from the Alexandria database"}, "ground_state": {"method": "r²SCAN", "program": "dft", "energy_above_hull_meV_per_atom": 0, "magnetic_order": "none"}, "notes_on_the_results": {"notes": ["The plasma frequency is 3.57 eV along a, 2.79 along c and 2.40 along b, with a root mean square of 2.96. On their own k-mesh, these sums have 0.37 states per eV and atom at the Fermi level.", "The resistivity times λ is 16.4 × 10⁻¹⁶ Ω m² along a, 22.3 along c and 31.4 along b, with a harmonic mean of 21.8."]}, "run_times": {"this_property": ["r²SCAN single point with band energies (8 atoms, 450 k-points, bands at 170 k-points): 18 s on 4 vCPUs (AMD EPYC).", "r²SCAN single point with band energies, 4 runs (8 atoms, 450 k-points): from 7 s (bands at 330 k-points) to 15 s (bands at 864 k-points) on 16 vCPUs (AMD EPYC), summing to 45 s.", "BoltzTraP2, band interpolation and Boltzmann transport, 3 runs (8 atoms, 4 bands): from 2 s (170 irreducible k-points) to 6 s (864 irreducible k-points) on 4 vCPUs (AMD EPYC), summing to 11 s.", "Together these used 14 vCPU-minutes."]}}